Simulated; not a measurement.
{"series": "W adatoms at steps of Al", "what_changes": "the step", "about": "These values are gathered from the members' own records, and the series may have further members that aren't given here. A pair of members is compared in the methods that have both. The methods disagree on it if two put it in opposite orders, each by more than any stated margin, and it's otherwise too close to tell if one is within that margin. Signs are counted likewise. A percentage is null where the mean size is within the margin. Agreement between methods doesn't show that they're right.", "quantities": [{"quantity": "energy at the step's foot, from the terrace, in eV", "methods_and_checks": ["Plane-wave PAW in the DFT code. Sites and paths were searched on a learned potential that was corrected to each member's first method, and were converged in every semilocal one, while any hybrid's values are single points. The steps lie only four to six rows apart, and wider terraces weren't tried. That, the slab's thinness and its k-mesh can each move a small value by a large part of itself. It is negative where the step's foot binds the adatom more strongly than the terrace does. It wasn't checked against measurements."], "members": [{"member": "a B step (with a triangular microfacet) of Al(111)", "note": "Its own record lists a doubt, and the adatom is only metastable on the surface.", "r²SCAN+rVV10": -1.919, "PBEsol": -1.975}, {"member": "an A step (with a square microfacet) of Al(111)", "note": "Its own record lists a doubt, and the adatom is only metastable on the surface.", "r²SCAN+rVV10": -1.892, "PBEsol": -1.896, "RPBE": -1.699}], "agreement": {"margin": 0.02, "all methods": {"on_each_member's_sign": {"agree": 2, "disagree": 0}, "on_each_pair's_order": {"agree": 1, "disagree": 0}}, "PBEsol against r²SCAN+rVV10": {"on_each_member's_sign": {"agree": 2, "disagree": 0}, "on_each_pair's_order": {"agree": 1, "disagree": 0}, "mean_difference": -0.03, "mean_absolute_difference_as_percent_of_the_mean_size": 1.6, "mean_absolute_difference_in_changes_between_members_as_percent_of_their_mean_size": 192.6}}}, {"quantity": "adsorption energy at the step's foot, in eV", "methods_and_checks": ["Plane-wave PAW in the DFT code. Sites and paths were searched on a learned potential that was corrected to each member's first method, and were converged in every semilocal one, while any hybrid's values are single points. The steps lie only four to six rows apart, and wider terraces weren't tried. That, the slab's thinness and its k-mesh can each move a small value by a large part of itself. An adsorption energy is from the clean slab and the free atom, and is negative where the atom binds. Against 26 measured adsorption energies of metal atoms, nearly all on metals, r²SCAN+rVV10's median error is 26% (0.53 eV; always guessing the measured median gives 15%), and it binds too strongly in 21. That misses our mark of 10%."], "members": [{"member": "a B step (with a triangular microfacet) of Al(111)", "note": "Its own record lists a doubt, and the adatom is only metastable on the surface.", "r²SCAN+rVV10": -5.529, "PBEsol": -6.577, "RPBE": -5.306}, {"member": "a close-packed step of Al(100)", "note": "Its own record lists a doubt, and the adatom is only metastable on the surface.", "r²SCAN+rVV10": -5.176, "PBEsol": -6.207, "RPBE": -4.997}, {"member": "an A step (with a square microfacet) of Al(111)", "note": "Its own record lists a doubt, and the adatom is only metastable on the surface.", "r²SCAN+rVV10": -5.574, "PBEsol": -6.518, "RPBE": -5.294}], "agreement": {"margin": 0.02, "all methods": {"on_each_member's_sign": {"agree": 3, "disagree": 0}, "on_each_pair's_order": {"agree": 2, "disagree": 1}}, "PBEsol against r²SCAN+rVV10": {"on_each_member's_sign": {"agree": 3, "disagree": 0}, "on_each_pair's_order": {"agree": 2, "disagree": 1}, "mean_difference": -1.01, "mean_absolute_difference_as_percent_of_the_mean_size": 18.6, "mean_absolute_difference_in_changes_between_members_as_percent_of_their_mean_size": 26.1}, "RPBE against r²SCAN+rVV10": {"on_each_member's_sign": {"agree": 3, "disagree": 0}, "on_each_pair's_order": {"agree": 2, "disagree": 0, "too_close_to_tell": 1}, "mean_difference": 0.227, "mean_absolute_difference_as_percent_of_the_mean_size": 4.2, "mean_absolute_difference_in_changes_between_members_as_percent_of_their_mean_size": 25.4}}}]}